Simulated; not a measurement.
{"formula": "Ba2OsO6", "space_group": "Fm-3m", "property": "band gap under pressure", "method": {"name": "r²SCAN, from cells of slightly less and more volume with the shape and atoms relaxed, at 0 K", "program": "dft", "known_error": "In our tests of r²SCAN on nine mostly stiff crystals without moments, the gap's dE/d ln V was on average 1.0 eV from the measured one and its dE/dP 7 meV per GPa, though a soft crystal's error per GPa can be many times that."}, "notes": ["The slopes leave out spin–orbit coupling, which can change them.", "The remaining notes are on the crystal's structure and ground state.", "The gap in r²SCAN is typically 20 to 30% too narrow, by our tests."], "caution": "Some of these results are doubtful; see the notes after them.", "structure": {"cell": {"a": 8.21}, "sites": [["Ba", "8c", 0.25, 0.25, 0.25], ["Os", "4a", 0, 0, 0], ["O", "24e", 0.225, 0, 0]], "relaxed_in": "r²SCAN", "starting_structure": "a calculated one, made by putting other elements into a structure from the Materials Project or the Crystallography Open Database and relaxing it with the learned potential PET-OMat"}, "values": {"gap_slope_with_pressure_meV_per_GPa": -2.9, "gap_slope_with_log_volume_eV": 0.19, "least_direct_gap_slope_with_log_volume_eV": 0.14, "hydrostatic_bulk_modulus_GPa": 64.0}, "ground_state": {"method": "r²SCAN", "program": "dft", "energy_above_hull_meV_per_atom": 42, "band_gap_eV": 1.38, "band_gap_with_spin_orbit_eV": 1.34, "magnetic_order": "none"}, "notes_on_the_results": {"notes": ["With 2% less and more volume (steps of 0.02 in ln V), and the shape and atoms relaxed, the pressure changes by +1.34 and −1.22 GPa, which is a bulk modulus of 64.0 GPa.", "The r²SCAN gap changes by −4 meV when squeezed and by +4 meV when stretched, so dE/d ln V is 0.19 eV and dE/dP is −2.9 meV per GPa.", "The least direct gap changes by −3 meV when squeezed and by +3 meV when stretched, so its dE/d ln V is 0.14 eV and its dE/dP is −2.2 meV per GPa.", "A slope of under 1 eV in the volume is within the method's error, so even its sign is unsure.", "The remaining notes are on the crystal's structure and ground state.", "The crystal lies 42 meV per atom above another structure of this formula, one from our own calculations in space group P-3m1."]}, "run_times": {"this_property": ["r²SCAN relaxation in a fixed cell, 3 runs (9 atoms, 7×7×7 k-mesh): from 8 s (1 step) to 14 s (3 steps) on 4 vCPUs (Intel Xeon), summing to 34 s.", "r²SCAN single point with band energies, 3 runs (9 atoms, 4×4×4 k-mesh, bands at 23 k-points): 8 s each on 4 vCPUs (Intel Xeon), summing to 24 s.", "Together these used 3.9 vCPU-minutes."]}}